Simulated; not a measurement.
{"formula": "C10H13BrN2O4", "space_group": "P2_1", "property": "band gap", "method": {"name": "HSE06, without phonons or spin–orbit coupling, but for the values that name the coupling", "program": "dft", "known_error": ""}, "values": {"band_gap_eV": 3.12, "gap_type": "direct", "valence_top_at": "Γ", "conduction_bottom_at": "Γ", "least_direct_gap_eV": 3.12, "band_gap_with_spin_orbit_eV": 3.04}, "structure": {"cell": {"a": 4.772, "b": 8.355, "c": 15.14, "beta": 97.56}, "sites": [["C", "2a", 0.0147, 0, 0.2912], ["C", "2a", 0.0127, 0.5936, 0.5592], ["C", "2a", 0.0668, 0.5911, 0.8688], ["C", "2a", 0.1024, 0.1038, 0.3617], ["C", "2a", 0.0988, 0.7678, 0.8495], ["C", "2a", 0.1379, 0.0115, 0.2054], ["C", "2a", 0.1916, 0.3847, 0.6992], ["C", "2a", 0.2182, 0.4784, 0.5519], ["C", "2a", 0.3107, 0.3733, 0.6209], ["C", "2a", 0.3231, 0.9514, 0.7644], ["H", "2a", 0.052, 0.172, 0.4965], ["H", "2a", 0.1211, 0.5928, 0.0065], ["H", "2a", 0.1304, 0.9621, 0.0373], ["H", "2a", 0.1829, 0.8914, 0.1821], ["H", "2a", 0.1204, 0.994, 0.7311], ["H", "2a", 0.1961, 0.1576, 0.0358], ["H", "2a", 0.2643, 0.1924, 0.3547], ["H", "2a", 0.2601, 0.3046, 0.7543], ["H", "2a", 0.271, 0.5308, 0.8747], ["H", "2a", 0.3364, 0.0785, 0.2147], ["H", "2a", 0.3981, 0.0274, 0.821], ["H", "2a", 0.4713, 0.285, 0.6125], ["H", "2a", 0.4769, 0.9446, 0.7177], ["O", "2a", 0.0456, 0.3716, 0.1238], ["O", "2a", 0.2471, 0.5556, 0.407], ["O", "2a", 0.2918, 0.7889, 0.7951], ["O", "2a", 0.4744, 0.8668, 0.5363], ["N", "2a", 0.0418, 0.0735, 0.0446], ["N", "2a", 0.3385, 0.4664, 0.4687], ["Br", "2a", 0.4974, 0.7677, 0.0533]], "relaxed_in": "r²SCAN+rVV10", "starting_structure": "a measured one from the Crystallography Open Database"}, "ground_state": {"method": "r²SCAN+rVV10", "program": "dft", "energy_above_hull_meV_per_atom": 299, "band_gap_eV": 2.25, "magnetic_order": "none"}, "notes_on_the_results": {"notes": ["The gap with spin–orbit coupling is HSE06's, less the 0.08 eV that the coupling takes from the gap in r²SCAN on this structure.", "The remaining notes are on the crystal's structure and ground state.", "Its volume ends 7% smaller than in the measured structure from which it began. The calculation leaves out thermal and zero-point expansion."]}, "run_times": {"this_property": ["HSE06 single point with band energies (60 atoms, 20 k-points, bands at 6 k-points): 1.7 min on 32 vCPUs (Intel Xeon).", "r²SCAN single point, 2 runs (60 atoms): 7 s (16 k-points) and 18 s (72 k-points) on 16 vCPUs (AMD EPYC).", "r²SCAN single point with band energies, 2 runs (60 atoms, 16 k-points): 9 s (bands at 5 k-points) and 35 s (bands at 52 k-points) on 16 vCPUs.", "r²SCAN+SOC single point with band energies (60 atoms, 16 k-points, with a search for the band edges over many further k-points): 3.6 min on 16 vCPUs (Intel Xeon).", "Together these used 2.2 vCPU-hours.", "Of these, the runs added for a study of the band edges with spin–orbit coupling (methods run: r²SCAN, r²SCAN+SOC) used 77 vCPU-minutes.", "A calculation may also rest on runs that weren't added for it."]}}